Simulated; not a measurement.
{"formula": "AgCdVO4", "space_group": "Pnma", "property": "elastic stiffness", "method": {"name": "r²SCAN, from the stresses under strains of about 1% with the atoms relaxed, at 0 K", "program": "dft", "known_error": "In our tests of r²SCAN on semiconductors and insulators without moments, the bulk modulus was typically 6% from the measured one (167 crystals), and the shear modulus 4%, mostly too high (57)."}, "notes": ["The constants are the independent ones, in Voigt's notation, with x along a and y in the plane of a and b.", "The first three moduli are a polycrystal's, as Hill's means of Reuss's and Voigt's bounds, and they give the sound speeds and the Debye temperature. The hydrostatic bulk modulus is a single crystal's, in the limit of zero pressure. The minimum conductivity is Cahill's estimate of what vibrations alone would carry in the same solid fully disordered, at high temperature, and isn't the crystal's.", "An elastically stable crystal can still have unstable vibrations.", "The remaining notes are on the crystal's structure and ground state.", "r²SCAN puts Cu's and Ag's filled d levels too high, so such a compound's gap is typically 0.8 to 1.5 eV too narrow, and can close."], "structure": {"cell": {"a": 9.849, "b": 6.988, "c": 5.445}, "sites": [["Ag", "4c", 0.1496, 0.25, 0.4962], ["Cd", "4a", 0, 0, 0], ["V", "4c", 0.3217, 0.25, 0.0106], ["O", "4c", 0.1442, 0.25, 0.0556], ["O", "4c", 0.3744, 0.25, 0.706], ["O", "8d", 0.117, 0.5536, 0.6545]], "relaxed_in": "r²SCAN", "starting_structure": "a measured one from the Crystallography Open Database"}, "values": {"bulk_modulus_GPa": 105, "shear_modulus_GPa": 31.6, "young_modulus_GPa": 86.0, "poisson_ratio": 0.36, "elastically_stable": true, "elastic_constants_GPa": {"C11": 147, "C12": 81.5, "C13": 84.0, "C22": 154, "C23": 82.3, "C33": 145, "C44": 28.1, "C55": 32.9, "C66": 31.0}, "density_g_per_cm3": 5.94, "hydrostatic_bulk_modulus_GPa": 105, "bulk_modulus_bounds_GPa": [105, 105], "shear_modulus_bounds_GPa": [31.5, 31.6], "universal_anisotropy_index": 0.02, "bulk_over_shear_modulus": 3.32, "young_moduli_along_x_y_z_GPa": [88.0, 96.0, 85.1], "linear_compressibilities_along_x_y_z_per_TPa": [3.23, 3.0, 3.33], "longitudinal_sound_speed_km_per_s": 4.97, "transverse_sound_speed_km_per_s": 2.3, "mean_sound_speed_km_per_s": 2.6, "debye_temperature_K": 326, "minimum_lattice_thermal_conductivity_W_per_m_K": 0.95}, "ground_state": {"method": "r²SCAN", "program": "dft", "energy_above_hull_meV_per_atom": 0, "magnetic_order": "none"}, "run_times": {"this_property": ["r²SCAN relaxation in a fixed cell for the elastic constants, 2 runs (28 atoms, 48 k-points, 5 steps): 25 to 48 s each on 16 vCPUs.", "r²SCAN relaxation in a fixed cell for the elastic constants, 5 runs (28 atoms, 48 k-points): from 29 s (2 steps) to 65 s (4 steps) on 4 vCPUs, summing to 4.1 min.", "Together these used 36 vCPU-minutes."]}}